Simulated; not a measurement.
{"formula": "La2CuTiS5", "space_group": "Cmc2_1", "property": "band gap", "method": {"name": "HSE06, without phonons or spin–orbit coupling", "program": "dft", "known_error": "In our tests on 44 magnetic insulators of 3d metals, HSE06 missed the measured gap, mostly an edge of absorption, by 0.7 eV on average, and was usually too wide."}, "notes": ["Whether the gap is direct is judged in the zone of the magnetic cell, which is twice as large as the crystal's primitive cell and folds its bands.", "HSE06 can hold up moments and open a false gap in a compound that is really a metal, as many with one d electron or a mixed valence are.", "The remaining notes are on the crystal's structure and ground state.", "r²SCAN can choose the wrong magnetic order, or give one to a crystal that really has none."], "values": {"band_gap_eV": 1.38, "gap_type": "indirect", "least_direct_gap_eV": 1.51, "sizes_of_the_largest_moments_within_atomic_spheres_μB": {"Ti": 0.74}}, "structure": {"cell": {"a": 3.908, "b": 16.566, "c": 11.48}, "sites": [["La", "4a", 0, 0.1168, 0], ["La", "4a", 0, 0.128, 0.3845], ["Cu", "4a", 0, 0.434, 0.2494], ["Ti", "4a", 0, 0.1914, 0.6823], ["S", "4a", 0, 0.0513, 0.6478], ["S", "4a", 0, 0.2922, 0.036], ["S", "4a", 0, 0.3055, 0.3294], ["S", "4a", 0, 0.3474, 0.6887], ["S", "4a", 0, 0.4983, 0.9208]], "relaxed_in": "r²SCAN", "starting_structure": "a calculated one from the Alexandria database"}, "ground_state": {"method": "r²SCAN", "program": "dft", "energy_above_hull_meV_per_atom": 14, "band_gap_eV": 0.76, "magnetic_order": "antiferromagnetic"}, "run_times": {"this_property": ["HSE06 single point with band energies (36 atoms, 12 k-points, bands at 10 k-points, spin-polarised): 4.2 min on 32 vCPUs (AMD EPYC)."]}}